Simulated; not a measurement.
{"formula": "C15H9NO3", "space_group": "P-1", "property": "spin–orbit splittings at the band edges", "method": {"name": "r²SCAN with spin–orbit coupling", "program": "dft", "known_error": "In our tests on 11 semiconductors with no atom heavier than tellurium, r²SCAN's split-off energies were typically 5% under the measured ones (in Carrier and Wei, arXiv:cond-mat/0403409), while its gaps are usually too narrow, and its spin splittings have had only one test against measurement (Sakano et al., arXiv:1205.3005)."}, "notes": ["The bands, and so the gap, were made self-consistent with spin–orbit coupling, with no atom moved.", "The crystal has an inversion, which with time reversal keeps every level twofold, so no band's spins are split.", "Coordinates of k are in the reciprocal axes of the conventional cell.", "The remaining notes are on the crystal's structure and ground state.", "In a crystal of molecules, the gap in r²SCAN+rVV10 was typically 35 to 45% narrower than by G₀W₀ in our tests."], "values": {"r²SCAN_gap_without_the_coupling_eV": 2.48, "r²SCAN_gap_with_the_coupling_eV": 2.48, "valence_top_at": "Γ", "conduction_bottom_at": "zone-boundary point k = (0.5, 0, 0)", "valence_spin_splitting_meV": 0, "valence_spin_splitting_coefficient_α_eV_Å": 0, "conduction_spin_splitting_meV": 0, "conduction_spin_splitting_coefficient_α_eV_Å": 0}, "structure": {"cell": {"a": 6.621, "b": 8.628, "c": 9.923, "alpha": 111.6, "beta": 99.77, "gamma": 92.56}, "sites": [["C", "2i", 0.1214, 0.2947, 0.0329], ["C", "2i", 0.17, 0.3431, 0.1928], ["C", "2i", 0.1846, 0.2213, 0.257], ["C", "2i", 0.1963, 0.5137, 0.2858], ["C", "2i", 0.2141, 0.8093, 0.3367], ["C", "2i", 0.2246, 0.2627, 0.4084], ["C", "2i", 0.2347, 0.5515, 0.4356], ["C", "2i", 0.2504, 0.4334, 0.5008], ["C", "2i", 0.2561, 0.8488, 0.5024], ["C", "2i", 0.2897, 0.5295, 0.659], ["C", "2i", 0.2955, 0.7019, 0.6816], ["C", "2i", 0.3168, 0.4845, 0.7816], ["C", "2i", 0.3243, 0.829, 0.8204], ["C", "2i", 0.3479, 0.6115, 0.9214], ["C", "2i", 0.3509, 0.7803, 0.9402], ["H", "2i", 0.0759, 0.8658, 0.3098], ["H", "2i", 0.0997, 0.3992, 0.9951], ["H", "2i", 0.1563, 0.0911, 0.1807], ["H", "2i", 0.234, 0.167, 0.455], ["H", "2i", 0.3116, 0.3533, 0.7678], ["H", "2i", 0.318, 0.9586, 0.8341], ["H", "2i", 0.3458, 0.8724, 0.3161], ["H", "2i", 0.3669, 0.5803, 0.0186], ["H", "2i", 0.3703, 0.8758, 0.0506], ["O", "2i", 0.1021, 0.1507, 0.9422], ["O", "2i", 0.1844, 0.637, 0.2329], ["O", "2i", 0.2832, 0.9945, 0.5894], ["N", "2i", 0.2619, 0.7139, 0.5427]], "relaxed_in": "r²SCAN+rVV10", "starting_structure": "a measured one from the Crystallography Open Database"}, "ground_state": {"method": "r²SCAN+rVV10", "program": "dft", "energy_above_hull_meV_per_atom": 245, "magnetic_order": "none"}, "notes_on_the_results": {"notes": ["Without the coupling, neither edge is a threefold level that lies clear of the other bands, so no split-off energy is given.", "The remaining notes are on the crystal's structure and ground state.", "Its volume ends 5% smaller than in the measured structure from which it began. The calculation leaves out thermal and zero-point expansion."]}, "run_times": {"this_property": ["r²SCAN single point, 2 runs (56 atoms): 5 s (24 k-points) and 16 s (96 k-points) on 16 vCPUs (AMD EPYC).", "r²SCAN single point with band energies, 2 runs (56 atoms, 24 k-points): 7 s (bands at 29 k-points) and 40 s (bands at 107 k-points) on 16 vCPUs.", "r²SCAN+SOC single point with band energies (56 atoms, 24 k-points, with a search for the band edges over many further k-points): 38 s on 16 vCPUs (Intel Xeon).", "Together these used 28 vCPU-minutes."]}}